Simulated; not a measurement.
{"formula": "Li3Y2ScSe6", "space_group": "C2/m", "property": "Bader charges", "method": {"name": "r²SCAN, with Bader's analysis of the density", "program": "our DFT code", "known_error": "In our tests on over 100 crystals, our DFT code's and VASP's mean charges of an element differed by 0.01 e in the median, and by about 0.3 e at most, in perchlorates, where our DFT code's match a calculation with all the electrons."}, "notes": ["A Bader charge is not an oxidation state: in a salt it's usually smaller, and in an alloy it also counts how the atoms share the space.", "Our own script averages the atoms' charges, and gives any maximum of the density on a bond between two like atoms of a non-metal or metalloid to those atoms.", "The remaining notes are on the crystal's structure and ground state.", "The gap in r²SCAN is typically 20 to 30% too narrow, by our tests."], "structure": {"cell": {"a": 6.926, "b": 11.997, "c": 6.859, "beta": 109.61}, "sites": [["Li", "2a", 0, 0, 0], ["Li", "4g", 0, 0.3369, 0], ["Y", "4h", 0, 0.167, 0.5], ["Sc", "2d", 0, 0.5, 0.5], ["Se", "4i", 0.2609, 0, 0.7463], ["Se", "8j", 0.2433, 0.3395, 0.7487]], "relaxed_in": "r²SCAN", "starting_structure": "a calculated one from the Alexandria database"}, "values": {"mean_charges_e": {"Li": 0.91, "Y": 1.96, "Sc": 1.82, "Se": -1.41}, "mean_basin_volumes_Å3": {"Li": 4.0, "Y": 14.8, "Sc": 10.9, "Se": 36.0}}, "ground_state": {"method": "r²SCAN", "program": "our DFT code", "energy_above_hull_meV_per_atom": 6, "magnetic_order": "none"}, "run_times": {"this_property": ["Our DFT code, r²SCAN single point with Bader charges (12 atoms, 160 k-points): 45 s on 4 vCPUs (Intel Xeon)."]}}